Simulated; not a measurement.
{"formula": "PtAg4Au", "space_group": "C2/m", "property": "electric field gradients and quadrupole couplings", "method": {"name": "r²SCAN", "program": "dft", "known_error": "These runs use's own PAW data, which differ from the ground state's."}, "notes": ["The gradients are for atoms at rest. Vzz is the tensor's principal value of largest size. A coupling is the size of eQVzz/h, for the isotope's tabulated quadrupole moment Q (Stone, IAEA, INDC(NDS)-0833, 2021). A site's number counts its element's sites in the structure's order.", "Spin–orbit coupling is left out, which can move the gradients at and beside Pt and Au. In our tests it moved some heavy elements' by next to nothing, and Bi's in Bi₂Se₃ by over half.", "We haven't compared a gradient at Pt with measurement, so the known error doesn't cover it."], "caution": "Some of these results are doubtful; see the notes after them.", "structure": {"cell": {"a": 9.009, "b": 4.145, "c": 5.694, "beta": 107.66}, "sites": [["Pt", "2a", 0, 0, 0], ["Ag", "4i", 0.3326, 0, 0.1641], ["Ag", "4i", 0.3359, 0, 0.6705], ["Au", "2c", 0, 0, 0.5]], "relaxed_in": "r²SCAN", "starting_structure": "a calculated one from the Alexandria database"}, "values": {"sites": {"Pt": {"Vzz_1e21_V_per_m2": -3.69, "asymmetry": 0.08}, "Ag1": {"Vzz_1e21_V_per_m2": 2.82, "asymmetry": 0.43}, "Ag2": {"Vzz_1e21_V_per_m2": 2.53, "asymmetry": 0.63}, "Au": {"Vzz_1e21_V_per_m2": -13.4, "asymmetry": 0.13, "Vzz_axis": "along c (towards a neighbouring Pt)", "isotope": "197Au", "quadrupole_coupling_size_MHz": 177, "highest_NQR_line_MHz": 88.7}}}, "ground_state": {"method": "r²SCAN", "program": "dft", "energy_above_hull_meV_per_atom": 17, "magnetic_order": "none"}, "notes_on_the_results": {"notes": ["By Löwdin's projections in the DFT code, Au's d orbitals hold 9.78 electrons, and dxy + dx²−y² − (dxz + dyz)/2 − dz² is +0.03, with z along the axis of Vzz. These counts move charge from anions to cations, so they compare only between sites with like neighbours, and to about 0.03 electron. A positive imbalance makes Vzz more positive, but uneven p orbitals, which aren't counted, often outweigh it.", "The gradient at Pt is what is left of large parts that cancel.", "The gradient at Au is less sure than the known error says. Those of linear gold(I) were 11 to 38% too small, and those of square-planar gold(III) up to 1.9 mm/s off, most of all where the measured one is near zero.", "At Pt, Ag1 and Ag2, a coarser mesh of k-points may change the gradient by up to a quarter, or by 0.04 × 10²¹ V/m² where it is small."]}, "run_times": {"this_property": ["r²SCAN single point with electric field gradients (6 atoms, 4,320 k-points): 84 s on 16 vCPUs (Intel Xeon).", "r²SCAN single point with electric field gradients on a coarser k-mesh as a check (6 atoms, 1,944 k-points): 2.6 min on 4 vCPUs (Intel Xeon).", "r²SCAN single point (6 atoms, 972 k-points): 41 s on 4 vCPUs (AMD EPYC).", "Together these used 36 vCPU-minutes."]}}